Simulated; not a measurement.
{"formula": "CuMn4AlSe8", "space_group": "F-43m", "property": "lattice thermal conductivity", "of": {"temperature_K": 300}, "method": {"name": "the phonons' Boltzmann equation with three-phonon, four-phonon and isotope scattering but none by electrons or spins, and wave-like tunnelling between branches, on forces from r²SCAN", "program": "The DFT code, phono3py 4.13 and FourPhonon 1.3, with our own scripts for the force constants", "known_error": "In our test on six metals, against the lattice's part in published calculations that have the electrons' scattering, three came within 15% and three were about 2 to 4 times too high, and four carbides and nitrides that we checked for their high values were 4 to 9 times too high."}, "notes": ["The crystal is taken as perfectly ordered, and any mixing of its elements on one kind of site, as in a solid solution, would usually lower the conductivity, and greatly if their masses differ widely.", "The conductivity is a mean over directions, for the perfect lattice as it is at 0 K, whether or not that survives to this temperature.", "The force constants were fitted to the forces in 56 randomly displaced supercells, without the long-range forces of Born charges, which need a gap.", "The forces are those of the ferromagnetic state that was calculated, at 0 K. Heat that the spins carry is left out, and so is their scattering of phonons. That scattering would lower the lattice's part, above all where the spins are disordered.", "In r²SCAN the crystal has no gap, or one of under 0.1 eV. Heat that electrons carry, which is most of a good metal's, is left out, and so is their scattering of phonons. In our test, InAs, InSb and black phosphorus, whose calculated gaps are under 0.1 eV, came within 13% of their measured conductivities. Cu, TiC and θ-TaN came within 15% of the lattice's part in published calculations that have that scattering, but W was 4 times as high. Al was about 2 to 3.5 times as high as published even without it. TiN, HfN, TaC and NbC, which were checked for their high values, were 4 to 9 times as high as published lattice parts.", "The strongest bonds set the cubic forces' share, which says little of a loosely held atom.", "The carriers' medians are weighted by the heat that each mode carries, and that of the free path needn't be the product of the other two. These medians follow whichever modes still carry the heat, so more scattering can raise them.", "Branches are counted from the lowest at each wavevector.", "The phonons' mesh has 729 wavevectors, and a listed mode's share of the heat is that of all its equivalent wavevectors together. The modes nearest Γ also stand for the longer waves that the mesh misses, so their shares, and those of the lowest frequencies, depend on the mesh.", "Tunnelling between branches is in the conductivity, and is left out of the shares of the heat and of the medians.", "An element's sites are numbered in the order in which the structure lists them.", "The heat capacity and the diffusivity too are the vibrations' alone.", "The supercells' electrons are smeared by 0.2 eV, which weakens any anomaly that comes from the Fermi surface.", "Wavevectors q are in the reciprocal axes of the conventional cell.", "The remaining notes are on the crystal's structure and ground state.", "Without a U, r²SCAN can turn an insulating sulfide or selenide with moments into a metal, as r²SCAN did GaV₄S₈ in our tests, though most such metals had no gap in HSE06 either.", "r²SCAN can give a metal moments that are too large, or that the real one lacks, and can choose the wrong order."], "caution": "Some of these results are doubtful; see the notes after them.", "structure": {"cell": {"a": 10.606}, "sites": [["Cu", "4a", 0, 0, 0], ["Mn", "16e", 0.6289, 0.6289, 0.6289], ["Al", "4c", 0.25, 0.25, 0.25], ["Se", "16e", 0.3814, 0.3814, 0.3814], ["Se", "16e", 0.8701, 0.8701, 0.8701]], "relaxed_in": "r²SCAN", "starting_structure": "a calculated one, made by putting other elements into a structure from the Materials Project or the Crystallography Open Database and relaxing it with the learned potential PET-OMat"}, "values": {"conductivity_W_per_m_K": 4.6, "isotopically_pure_conductivity_W_per_m_K": 4.7, "conductivity_in_100_nm_grains_W_per_m_K": 2.6, "frequency_below_which_heat_is_carried_in_100_nm_grains_cm-1": {"50%": 51, "90%": 110}, "percent_of_heat_by_the_lowest_three_branches_in_100_nm_grains": 67, "lattice_thermal_diffusivity_mm2_per_s": 2.5, "isochoric_heat_capacity_MJ_per_m3_K": 1.84, "heat_carriers": {"median_free_path_nm": 77, "median_speed_km_per_s": 2.2, "median_lifetime_ps": 23, "percent_of_heat_capacity_that_carries_half_the_heat": 0.54}, "frequency_below_which_heat_is_carried_cm-1": {"50%": 40, "90%": 91}, "percent_of_heat_by_frequency_cm-1": {"0 to 20": 15, "20 to 40": 34, "40 to 60": 26, "60 to 80": 11, "80 to 100": 6, "100 to 120": 3, "over 120": 4}, "percent_of_heat_by_branch": {"1": 19, "2": 34, "3": 27, "4": 2, "5": 1, "6": 4, "7 to 42": 13}, "modes_that_carry_the_most_heat": [{"branch": 3, "at": "q = (1/9, 1/9, 1/9)", "equivalent_wavevectors": 8, "frequency_cm-1": 28, "speed_km_per_s": 4.6, "lifetime_ps": 85, "percent_of_heat": 11.1}, {"branch": 2, "at": "q = (2/9, 0, 0)", "equivalent_wavevectors": 6, "frequency_cm-1": 18, "speed_km_per_s": 2.5, "lifetime_ps": 190, "percent_of_heat": 5.1}, {"branch": 1, "at": "q = (2/9, 0, 0)", "equivalent_wavevectors": 6, "frequency_cm-1": 18, "speed_km_per_s": 2.5, "lifetime_ps": 190, "percent_of_heat": 5.1}, {"branch": 2, "at": "q = (2/9, 2/9, 0)", "equivalent_wavevectors": 12, "frequency_cm-1": 25, "speed_km_per_s": 2.5, "lifetime_ps": 110, "percent_of_heat": 5.0}, {"branch": 3, "at": "q = (1/3, 1/9, 1/9)", "equivalent_wavevectors": 24, "frequency_cm-1": 50, "speed_km_per_s": 4.0, "lifetime_ps": 22, "percent_of_heat": 4.6}, {"branch": 2, "at": "q = (1/3, 1/9, 1/9)", "equivalent_wavevectors": 24, "frequency_cm-1": 27, "speed_km_per_s": 2.2, "lifetime_ps": 56, "percent_of_heat": 3.7}, {"branch": 3, "at": "q = (2/9, 2/9, 0)", "equivalent_wavevectors": 12, "frequency_cm-1": 44, "speed_km_per_s": 4.1, "lifetime_ps": 27, "percent_of_heat": 3.3}, {"branch": 2, "at": "q = (4/9, 2/9, 0)", "equivalent_wavevectors": 24, "frequency_cm-1": 38, "speed_km_per_s": 2.2, "lifetime_ps": 46, "percent_of_heat": 2.8}], "heat_capacity_weighted_anharmonic_linewidth_percent_of_frequency": 1.6, "cubic_forces_at_classical_thermal_displacements_percent_of_harmonic": 23, "four_phonon_percent_of_heat_carrying_phonons_scattering": 8, "tunnelling_percent_of_conductivity": 4}, "ground_state": {"method": "r²SCAN", "program": "dft", "energy_above_hull_meV_per_atom": 24, "magnetic_order": "ferromagnetic"}, "notes_on_the_results": {"notes": ["Its phonons live so long that scattering by electrons, which is left out, may well dominate. So the conductivity may be several times too high, and fall too fast with temperature.", "The conductivity would be 9% higher without four-phonon scattering, and 1% lower in the relaxation-time approximation.", "Our own correction for the longest sound waves, which phono3py's mesh samples poorly, gives 13% of the conductivity.", "The grains' walls are taken to scatter every phonon. The conductivity in grains includes 0.19 W/(m K) of tunnelling, which was calculated again with the walls' scattering added to the modes' widths.", "Tunnelling isn't calculated again for the mean values without four-phonon scattering and with one isotope of each element, but is held at 0.21 W/(m K).", "By the fitted force constants, the lowest optical mode at Γ is 75 cm⁻¹, with 62% of its kinetic energy on Se (42% on Se2 and 19% on Se1) and 38% on Mn; and the lowest mode of the waves that double the cell, at L, is 45 cm⁻¹, moving the atoms mostly across the wavevector, with 65% of its kinetic energy on Se (43% on Se2 and 22% on Se1) and 26% on Mn. A mode can be low because its atoms are heavy, so these shares needn't show which atom is held most loosely.", "A separate calculation of its harmonic spectrum, by frozen waves, found no imaginary mode at its own wavevectors.", "The remaining notes are on the crystal's structure and ground state.", "The Mn ions lie on a symmetry axis and, by a rough count from the net moment, may have their d level partly filled, and no run started from a Jahn–Teller distortion that alternates from ion to ion. So r²SCAN could have missed a gap that needs such a distortion, or an order of the orbitals or charges."]}, "run_times": {"this_property": ["Drawing of randomly displaced supercells: 1 s on 4 vCPUs (AMD EPYC).", "r²SCAN single point, 60 runs (spin-polarised): from 64 s (42 atoms, 24 k-points) to 2.6 min (70 atoms, 30 k-points) on 16 vCPUs (AMD EPYC), summing to 98 min.", "phono3py and FourPhonon, phonon Boltzmann transport with three-phonon scattering and randomly sampled four-phonon processes, after a fit of force constants to given forces (14 atoms, 729 three-phonon q-points): 86 s on 16 vCPUs (AMD EPYC).", "Together these used 26 vCPU-hours."]}}